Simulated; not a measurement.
{"formula": "Fe3PdP8", "space_group": "P2/m", "property": "electric field gradients and quadrupole couplings", "method": {"name": "r²SCAN", "program": "dft", "known_error": "In our tests on 74 crystals, none a known magnet or with a U, 83 quadrupole couplings lay typically 10% from the measured ones, but small ones can be far off, and in four salts with nearly degenerate d orbitals Fe's Mössbauer splittings were mostly 1.6 to 3 times too large."}, "notes": ["The gradients are for atoms at rest. Vzz is the tensor's principal value of largest size. A site's number counts its element's sites in the structure's order.", "The gradients are those of the magnetic state, whose order, uneven filling of the orbitals or slight distortion can give a site a gradient or an asymmetry that the structure's symmetry forbids. Where it makes a site's atoms differ, the largest is given.", "The remaining notes are on the crystal's structure and ground state.", "r²SCAN puts the magnetic metals Cr, Fe and Co too low in energy beside many of their compounds, so one that has been made can seem unstable, most of all where that element is among its competing phases.", "r²SCAN can give a metal moments that are too large, or that the real one lacks, and can choose the wrong order."], "caution": "Some of these results are doubtful; see the notes after them.", "structure": {"cell": {"a": 4.957, "b": 2.85, "c": 11.401, "beta": 90.21}, "sites": [["Fe", "1a", 0, 0, 0], ["Fe", "2n", 0.4946, 0.5, 0.7533], ["Pd", "1c", 0, 0, 0.5], ["P", "2m", 0.1733, 0, 0.6981], ["P", "2m", 0.1808, 0, 0.1814], ["P", "2n", 0.3254, 0.5, 0.9363], ["P", "2n", 0.3519, 0.5, 0.4279]], "relaxed_in": "r²SCAN", "starting_structure": "a guess, made by putting other elements into a structure that a learned potential had relaxed, and scaling its cell"}, "values": {"sites": {"Fe1": {"Vzz_1e21_V_per_m2": 12.5, "asymmetry": 0.96, "Vzz_axis": "along b"}, "Fe2": {"Vzz_1e21_V_per_m2": 6.2, "asymmetry": 0.91, "Vzz_axis": "along b"}, "Pd": {"Vzz_1e21_V_per_m2": null}, "P1": {"Vzz_1e21_V_per_m2": -5.15, "asymmetry": 0.33}, "P2": {"Vzz_1e21_V_per_m2": -8.15, "asymmetry": 0.32}, "P3": {"Vzz_1e21_V_per_m2": -7.49, "asymmetry": 0.63}, "P4": {"Vzz_1e21_V_per_m2": -7.15, "asymmetry": 0.6}}}, "ground_state": {"method": "r²SCAN", "program": "dft", "energy_above_hull_meV_per_atom": 60, "magnetic_order": "ferromagnetic", "kind_of_order_is_decided_in_this_method": false}, "notes_on_the_results": {"notes": ["In 10²¹ V/m², Vzz comes out as −3.39 (asymmetry 0.59) at Pd. That isn't given as a value, since it's what is left of large parts that cancel, on which our codes have disagreed.", "By Löwdin's projections, Fe1's d orbitals hold 7.04 electrons, and dxy + dx²−y² − (dxz + dyz)/2 − dz² is +0.29, with z along the axis of Vzz; Fe2's d orbitals hold 7.06 electrons, and dxy + dx²−y² − (dxz + dyz)/2 − dz² is +0.10, with z along the axis of Vzz. These counts move charge from anions to cations, so they compare only between sites with like neighbours, and to about 0.03 electron. A positive imbalance makes Vzz more positive, but uneven p orbitals, which aren't counted, often outweigh it.", "At P1, P2, P3 and P4, a coarser mesh of k-points may change the gradient by up to a quarter, or by 0.04 × 10²¹ V/m² where it is small.", "Where the asymmetry is near 1, Vzz's sign and axis say little.", "The remaining notes are on the crystal's structure and ground state.", "The magnetic order is undecided, since the lowest states are too close to rank with confidence."]}, "run_times": {"this_property": ["r²SCAN single point with electric field gradients, 2 runs (12 atoms, spin-polarised): 30 s (504 k-points) and 73 s (1,152 k-points) on 16 vCPUs (AMD EPYC).", "r²SCAN single point (12 atoms, 504 k-points, spin-polarised): 46 s on 16 vCPUs (AMD EPYC).", "Together these used 40 vCPU-minutes."]}}